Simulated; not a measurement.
{"formula": "Fr2BeTe2", "space_group": "Ibam", "property": "electric field gradients and quadrupole couplings", "method": {"name": "r²SCAN+rVV10", "program": "dft", "known_error": "In our tests on 74 crystals, 83 quadrupole couplings of various elements lay typically 10% from the measured ones, and within 25% four times in five, though small ones can be far off."}, "notes": ["The gradients are for atoms at rest. Vzz is the tensor's principal value of largest size. A coupling is the size of eQVzz/h, for the isotope's tabulated quadrupole moment Q (Stone, IAEA, INDC(NDS)-0833, 2021).", "Spin–orbit coupling is left out, which can move the gradients at and beside Te. In our tests it moved some heavy elements' by next to nothing, and Bi's in Bi₂Se₃ by over half.", "We haven't compared a gradient at Fr with measurement, so the known error doesn't cover it.", "The remaining notes are on the crystal's structure and ground state.", "Nearly all the compounds of Fr from which the hull is built are copies of like elements' compounds, so a missing competing phase is likelier than usual.", "The gap in r²SCAN+rVV10 is typically 20 to 30% too narrow, by our tests.", "With spin–orbit coupling a gap in r²SCAN+rVV10 is usually too narrow, so it needn't be nearer the real one than the gap without."], "caution": "Some of these results are doubtful; see the notes after them.", "structure": {"cell": {"a": 7.822, "b": 15.209, "c": 6.84}, "sites": [["Fr", "8j", 0.1678, 0.3523, 0], ["Be", "4a", 0, 0, 0.25], ["Te", "8j", 0.1619, 0.0896, 0]], "relaxed_in": "r²SCAN+rVV10", "starting_structure": "a guess, made by putting other elements into another crystal's structure, with its cell estimated from like compounds, by learned potentials and a fit to DFT's volumes"}, "values": {"sites": {"Fr": {"Vzz_1e21_V_per_m2": -10.9, "asymmetry": 0.61}, "Be": {"Vzz_1e21_V_per_m2": -0.056, "asymmetry": 0.85, "Vzz_axis": "along c", "isotope": "9Be", "quadrupole_coupling_size_MHz": 0.071, "highest_NQR_line_MHz": 0.04}, "Te": {"Vzz_1e21_V_per_m2": -16.0, "asymmetry": 0.44}}}, "ground_state": {"method": "r²SCAN+rVV10", "program": "dft", "energy_above_hull_meV_per_atom": 0, "magnetic_order": "none"}, "notes_on_the_results": {"notes": ["Where the asymmetry is near 1, Vzz's sign and axis say little."]}, "run_times": {"this_property": ["r²SCAN+rVV10 single point with electric field gradients (10 atoms, 96 k-points): 56 s on 4 vCPUs (Intel Xeon)."]}}